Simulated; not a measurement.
{"conductor": "Rh (fcc)", "grain_boundary": "asymmetric 52.2° boundary (3 -4 0)/(2 -11 10) (Σ75)", "guest": "C", "series": ["One C atom in each repeat of the asymmetric 52.2° boundary (3 -4 0)/(2 -11 10) (Σ75) of Rh (fcc)"], "method_of_the_energies": "Plane-wave PAW DFT in our DFT code, at 0 K, without vibrations or spin–orbit coupling. The periodic cell has 236 atoms, and two boundaries about 15 Å apart, which an inversion makes alike. r²SCAN relaxed its atoms (to 0.015 eV/Å, on a coarser mesh, and without the program's test for saddles) and its third vector. The energies are single points on a mesh of 20 k-points in the whole zone, in a single layer along the normal, with a Gaussian smearing of 0.15 eV extrapolated to none, and with the search for lower electronic states on. Those in PBEsol and RPBE are on r²SCAN's structures, scaled evenly to each method's own bulk volume. The plane waves fade out smoothly around 540 eV in r²SCAN, 510 eV in PBEsol and 510 eV in RPBE. The segregation energy is the cost of moving the guest to the boundary from the perfect crystal, so a negative one favours the boundary. In the perfect crystal the guest has the lowest of 3 forms that r²SCAN relaxed, in holes that a learned potential proposed or in an atom's place. That cell is fixed, and has 144 sites and 72 k-points. Any of the host's atoms that are gained or lost count at the bulk's energy. The clean boundary has the same cutoffs and k-points.", "method_of_the_resistance": "Landauer transmission at zero bias between two semi-infinite perfect crystals, from plane-wave PAW DFT in our DFT code, in r²SCAN, PBEsol and LAK (the meta-GGA of Lebeda, Aschebrock and Kümmel), all on one structure. The junction's potential comes from a slab of 353 atoms, with about 15 Å or more of each crystal, k-points that span 38 Å or more, a Gaussian smearing of 0.1 eV and no search for lower electronic states. Each crystal's potential comes from a bulk run of its own. The plane waves fade out smoothly around 540 eV in r²SCAN, 510 eV in PBEsol and 570 eV in LAK. The conductance per area, G, is averaged over the electrons' energies at 300 K, with the atoms at rest, and is summed over 52 inequivalent k-points in r²SCAN, on a fixed mesh of 10×10. With G₁ and G₂ the perfect crystals' ballistic conductances, the specific resistance is 1/G − (1/G₁ + 1/G₂)/2, a formula that takes the arriving electrons' directions to be randomised. 1 fΩ m² is 10⁻¹⁵ Ω m². The junction is one boundary of the periodic cell, cut midway to the next on each side, and not relaxed again. The program's second, refined self-consistent run was left out.", "structure_found_by": "The clean boundary is the lowest that r²SCAN relaxed after a search on learned potentials. The learned potential PET-MAD relaxed one C atom in each of 190 of the boundary's holes, which gave 141 unlike sites that lie within 4 Å of its plane and beside a disturbed atom. This series takes that potential's three lowest, and others spread evenly over its ranks. This one was number 2 from the lowest, and r²SCAN relaxed it, with no annealing. The guests repeat with the cell.", "tests": "For three lone O and C atoms at such boundaries in Ru and Cu, finer meshes at the boundary changed the segregation energy by at most 0.025 eV (2.5%). A finer sum over k-points, with 15 Å of each crystal in place of 11, changed the added resistance by at most 3% of itself. Thicker grains weren't tested with a guest. Without one, grains about 1.7 times as thick changed the resistance by 7% in MoSi2, by 4% in Cu and by under 2% in seven other conductors. On 15 ordered grain boundaries in 11 conductors, 25 Å of each crystal in the slab changed the resistance by at most 0.5%. As a second code, SIESTA with TBtrans repeated 21 of our smaller general boundaries and faults in PBEsol, on the same structures and by the same formula. Of those, 9 had guests, and all were drawn at random. Our DFT code's whole resistance differed from SIESTA's by a median 0.9%, and by at most 19%.", "lab_check": "We found no usable measurement of what a known amount of an impurity adds to a boundary's resistance. On elemental metals' clean boundaries this method missed its lab check, as in earlier studies, since real polycrystals resisted up to several times as much. These energies haven't been compared with measurements.", "geometry": {"chosen": "At random, from the boundaries with unlike planes on the two sides that fit a small periodic cell, are turned by over 15° and lie over 10° from a symmetric one, leaving out those near Σ3 to Σ11. It stands for a general boundary, but isn't a draw from a real film's.", "lower grain": {"plane": "(3 -4 0)", "along_x": "[4 3 1]"}, "upper grain": {"plane": "(2 -11 10)", "along_x": "[5 0 -1]"}, "disorientation_deg": 52.2, "that_smallest_equivalent_rotation's_axis_from_the_boundary's_normal_deg": 90, "sigma": 75, "largest_strain_of_either_grain_in_the_plane_percent": 0.0, "r²SCAN_lattice_constants_A": [3.801, 3.801, 3.801]}, "guests_per_nm2": 0.92, "segregation_energy_eV": {"r²SCAN": -0.73, "PBEsol": -0.69, "RPBE": -0.59}, "resistance": {"r²SCAN": {"specific_resistance_fOhm_m2": 0.433, "conductance_per_fOhm_m2": 1.16, "perfect_crystal's_ballistic_conductance_per_fOhm_m2": {"lower grain": 2.34, "upper grain": 2.32}, "percent_of_channels_reflected": {"lower grain": 50.4, "upper grain": 49.9}, "percent_that_must_reflect_for_want_of_a_channel_at_the_same_wavevector_of_this_cell": {"lower grain": 3.0, "upper grain": 2.0}, "change_in_the_resistance_on_every_other_k_point_percent": 0.5}, "PBEsol": {"specific_resistance_fOhm_m2": 0.442, "conductance_per_fOhm_m2": 1.144, "perfect_crystal's_ballistic_conductance_per_fOhm_m2": {"lower grain": 2.33, "upper grain": 2.3}, "percent_of_channels_reflected": {"lower grain": 50.8, "upper grain": 50.3}, "percent_that_must_reflect_for_want_of_a_channel_at_the_same_wavevector_of_this_cell": {"lower grain": 3.0, "upper grain": 2.0}, "change_in_the_resistance_on_every_other_k_point_percent": 0.4}, "LAK": {"specific_resistance_fOhm_m2": 0.422, "conductance_per_fOhm_m2": 1.178, "perfect_crystal's_ballistic_conductance_per_fOhm_m2": {"lower grain": 2.35, "upper grain": 2.33}, "percent_of_channels_reflected": {"lower grain": 49.9, "upper grain": 49.5}, "percent_that_must_reflect_for_want_of_a_channel_at_the_same_wavevector_of_this_cell": {"lower grain": 3.0, "upper grain": 2.0}, "change_in_the_resistance_on_every_other_k_point_percent": 0.2}}, "its_range_across_methods_as_percent_of_their_mean": 4.7, "resistivity_that_one_such_boundary_across_a_line_every_10_nm_would_add_uOhm_cm": {"r²SCAN": 4.33, "PBEsol": 4.42, "LAK": 4.22}, "the_clean_boundary": {"r²SCAN_energy_J_m2": 1.53, "specific_resistance_fOhm_m2": {"r²SCAN": 0.414, "PBEsol": 0.423, "LAK": 0.403}}, "added_resistance": {"fOhm_m2": {"r²SCAN": 0.019, "PBEsol": 0.019, "LAK": 0.019}, "as_percent_of_the_clean": {"r²SCAN": 4.5, "PBEsol": 4.4, "LAK": 4.8}, "agreement": "Every method has the resistance rise.", "fOhm_m2_on_every_other_k_point": {"r²SCAN": 0.02, "PBEsol": 0.018, "LAK": 0.02}}, "the_boundary": {"about": "In r²SCAN, against the perfect crystal with as many atoms. An atom is disturbed if its dozen or so nearest neighbours lie, as a root mean square, over 0.27 Å from their places on either side. Those counts, the distances and the holes are of the host's atoms alone. A guest's neighbours reach to 1.25 times its shortest bond to another element, allowing for the atoms' sizes.", "guests": [{"height_over_the_boundary's_plane_A": 0.5, "neighbours_A": [["Rh", 1.93], ["Rh", 1.95], ["Rh", 1.98], ["Rh", 2.02], ["Rh", 2.05]], "Voronoi_volume_A3": 9.8, "Bader_charge_e": -0.52}], "the_guest_in_the_bulk": {"sort": "an added atom", "neighbours_A": [["Rh", 2.0], ["Rh", 2.0], ["Rh", 2.0], ["Rh", 2.0], ["Rh", 2.0], ["Rh", 2.0]], "Voronoi_volume_A3": 8.0, "Bader_charge_e": -0.59}, "farthest_that_a_host_atom_moved_A": 0.28, "with_the_guests": {"repeat's_area_A2": 108.3, "excess_volume_A3_per_A2": 0.35, "disturbed_atoms_per_nm2": 36.0, "thickness_of_their_layer_A": 7.6, "change_in_pairs_within_3.24_A_per_nm2": {"Rh–Rh": -21.2}, "shortest_distances_A": {"Rh–Rh": {"here": 2.45, "in_the_bulk": 2.69}}, "roomiest_hole's_distance_to_its_atoms_A": {"here": 2.11, "in_the_bulk": 1.9}}, "clean": {"repeat's_area_A2": 108.3, "excess_volume_A3_per_A2": 0.29, "disturbed_atoms_per_nm2": 36.0, "thickness_of_their_layer_A": 7.5, "change_in_pairs_within_3.24_A_per_nm2": {"Rh–Rh": -22.2}, "shortest_distances_A": {"Rh–Rh": {"here": 2.46, "in_the_bulk": 2.69}}, "roomiest_hole's_distance_to_its_atoms_A": {"here": 2.19, "in_the_bulk": 1.9}}}, "structure": {"repeat_in_the_plane_A": [[9.6897, 0.0, 0.0], [2.2361, 11.1804, 0.0]], "lower_crystal": {"fills_the_heights_below_A": 0.0, "vectors_A": [[0.7454, 3.7268, 0.0], [-8.9443, 3.7268, 0.0], [-2.6088, 0.5218, 0.3801]], "atoms_A": [["Rh", 6.895, 3.466, -0.19]]}, "atoms_between_A": [["Rh", 5.025, 7.708, 0.185], ["Rh", 3.547, 0.263, 0.195], ["Rh", 4.292, 3.989, 0.196], ["Rh", 2.423, 8.234, 0.558], ["Rh", 0.936, 0.783, 0.575], ["Rh", 1.68, 4.51, 0.58], ["Rh", 9.498, 8.752, 0.925], ["Rh", 8.011, 1.304, 0.942], ["Rh", 8.763, 5.041, 0.962], ["Rh", 5.411, 1.833, 1.33], ["Rh", 6.886, 9.271, 1.333], ["Rh", 6.15, 5.556, 1.337], ["Rh", 3.538, 6.067, 1.699], ["Rh", 4.289, 9.805, 1.707], ["Rh", 2.803, 2.353, 1.716], ["Rh", 11.366, 10.321, 2.075], ["Rh", 10.623, 6.599, 2.087], ["Rh", 9.874, 2.873, 2.094], ["Rh", 8.75, 10.832, 2.444], ["Rh", 8.003, 7.127, 2.474], ["Rh", 7.269, 3.405, 2.476], ["Rh", 3.915, 0.199, 2.84], ["Rh", 5.388, 7.631, 2.855], ["Rh", 4.657, 3.92, 2.861], ["Rh", 2.797, 8.16, 3.206], ["Rh", 1.305, 0.719, 3.232], ["Rh", 2.049, 4.419, 3.249], ["Rh", 8.366, 1.23, 3.567], ["Rh", 9.88, 8.675, 3.592], ["Rh", 9.129, 4.97, 3.615], ["Rh", 7.238, 9.199, 3.985], ["Rh", 5.784, 1.764, 4.0], ["Rh", 6.519, 5.493, 4.023], ["Rh", 4.654, 9.759, 4.34], ["Rh", 3.9, 5.976, 4.373], ["Rh", 3.176, 2.276, 4.38], ["Rh", 1.32, 6.497, 4.738], ["Rh", 2.068, 10.237, 4.743], ["Rh", 0.559, 2.79, 4.754], ["Rh", 9.096, 10.753, 5.058], ["Rh", 8.376, 7.051, 5.13], ["Rh", 7.646, 3.335, 5.179], ["Rh", 4.307, 0.175, 5.494], ["Rh", 5.047, 3.823, 5.496], ["Rh", 5.757, 7.56, 5.553], ["Rh", 3.17, 8.101, 5.815], ["Rh", 1.716, 0.691, 5.928], ["Rh", 2.391, 4.238, 6.018], ["Rh", 8.74, 1.083, 6.124], ["Rh", 10.287, 8.574, 6.213], ["Rh", 9.489, 4.896, 6.292], ["Rh", 7.621, 9.151, 6.651], ["Rh", 6.894, 5.466, 6.676], ["Rh", 6.24, 1.754, 6.747], ["Rh", 5.101, 9.716, 6.899], ["Rh", 4.272, 5.772, 7.064], ["Rh", 1.692, 6.447, 7.376], ["Rh", 0.578, 2.687, 7.377], ["Rh", 9.548, 10.528, 7.59], ["Rh", 2.531, 10.446, 7.629], ["Rh", 8.821, 6.96, 7.717], ["Rh", 4.112, 3.114, 7.797], ["Rh", 4.433, 0.395, 8.057], ["Rh", 7.939, 3.815, 8.278], ["Rh", 3.684, 8.036, 8.307], ["Rh", 6.36, 7.662, 8.53], ["Rh", 8.313, 1.335, 8.625], ["Rh", 10.823, 8.551, 8.787], ["Rh", 1.928, 4.385, 8.856], ["C", 4.771, 6.534, 8.901], ["Rh", 2.267, 1.671, 8.962], ["Rh", 5.706, 4.873, 9.239], ["Rh", 4.739, 10.255, 9.313], ["Rh", 5.957, 2.216, 9.444], ["Rh", 8.475, 10.804, 9.787], ["Rh", 9.306, 5.51, 9.842], ["Rh", 8.658, 8.208, 9.899], ["Rh", 9.774, 2.899, 10.022], ["Rh", 0.339, 0.202, 10.193], ["Rh", 3.381, 6.141, 10.308], ["Rh", 3.748, 3.39, 10.46], ["Rh", 2.949, 8.821, 10.558], ["Rh", 4.075, 0.729, 10.704], ["Rh", 6.587, 9.248, 10.847], ["Rh", 7.006, 6.586, 10.943], ["Rh", 7.445, 3.94, 10.967], ["Rh", 7.825, 1.286, 11.2], ["Rh", 10.364, 9.796, 11.306], ["Rh", 10.764, 7.179, 11.343], ["Rh", 1.506, 4.548, 11.496], ["Rh", 1.871, 1.845, 11.673], ["Rh", 4.45, 10.39, 11.929], ["Rh", 4.797, 7.711, 12.01], ["Rh", 5.185, 5.043, 12.011], ["Rh", 5.573, 2.395, 12.148], ["Rh", 8.178, 10.9, 12.374], ["Rh", 8.516, 8.241, 12.5], ["Rh", 8.92, 5.592, 12.507], ["Rh", 9.299, 2.935, 12.669], ["Rh", 9.644, 0.274, 12.851], ["Rh", 2.937, 6.148, 13.046], ["Rh", 2.575, 8.803, 13.07], ["Rh", 3.321, 3.481, 13.157], ["Rh", 3.71, 0.837, 13.37], ["Rh", 6.311, 9.351, 13.522], ["Rh", 6.679, 6.686, 13.599], ["Rh", 7.047, 4.031, 13.667], ["Rh", 7.421, 1.367, 13.843], ["Rh", 10.021, 9.887, 14.01], ["Rh", 10.397, 7.233, 14.09], ["Rh", 1.08, 4.574, 14.171], ["Rh", 1.459, 1.912, 14.334], ["Rh", 4.071, 10.447, 14.541], ["Rh", 4.449, 7.78, 14.651], ["Rh", 4.816, 5.119, 14.663], ["Rh", 5.201, 2.474, 14.837], ["Rh", 7.803, 10.996, 15.031], ["Rh", 8.163, 8.336, 15.151]], "upper_crystal": {"fills_the_heights_above_A": 15.173, "vectors_A": [[9.6897, 0.0, 0.0], [2.2361, 11.1804, 0.0], [0.3727, -2.6585, 0.1267]], "atoms_A": [["Rh", 8.545, 5.671, 15.237]]}}, "run_times": ["relaxations of the guest in the boundary's holes, on the learned potential PET-MAD (236 atoms): 801 s on 32 vCPUs (AMD EPYC).", "r²SCAN relaxation of the boundary with its guest, in our DFT code (236 atoms): 746 s on 32 vCPUs (Intel Xeon).", "r²SCAN single points of the grains' perfect crystals, in our DFT code, 2 runs (1 atoms): 9 to 11 s each on one H200.", "r²SCAN relaxation of the clean boundary, in our DFT code (234 atoms): 13 s on one H200.", "relaxations of the guest in the perfect crystal's holes, on the learned potential PET-MAD (145 atoms): 53 s on 32 vCPUs (Intel Xeon).", "r²SCAN relaxation of the guest in the perfect crystal, in our DFT code, 3 runs (144 to 145 atoms): 11 to 31 s each on one H200.", "r²SCAN single point of the perfect supercell, in our DFT code, 2 runs (144 atoms): 12 to 71 s each on one H200.", "r²SCAN single point of the guest in the perfect crystal, in our DFT code (145 atoms): 90 s on one H200.", "PBEsol relaxation of the bulk, in our DFT code (1 atoms): 6 s on 16 vCPUs (AMD EPYC).", "PBEsol single point of the guest in the perfect crystal, in our DFT code (145 atoms): 71 s on one H200.", "PBEsol single point of the perfect supercell, in our DFT code (144 atoms): 40 s on one H200.", "RPBE relaxation of the bulk, in our DFT code (1 atoms): 6 s on 16 vCPUs (AMD EPYC).", "RPBE single point of the guest in the perfect crystal, in our DFT code (145 atoms): 49 s on one H200.", "RPBE single point of the perfect supercell, in our DFT code (144 atoms): 49 s on one H200.", "r²SCAN single point of the bicrystal with its guests, in our DFT code (236 atoms): 111 s on one H100.", "PBEsol single point of the bicrystal with its guests, in our DFT code (236 atoms): 61 s on one H100.", "PBEsol single points of the grains' perfect crystals, in our DFT code (1 atoms): 9 s on one H200.", "RPBE single point of the bicrystal with its guests, in our DFT code (236 atoms): 51 s on one H100.", "RPBE single points of the grains' perfect crystals, in our DFT code (1 atoms): 26 s on one H200.", "r²SCAN single point of the bicrystal, in our DFT code (234 atoms): 86 s on one H200.", "PBEsol single point of the bicrystal, in our DFT code (234 atoms): 45 s on one H200.", "RPBE single point of the bicrystal, in our DFT code (234 atoms): 47 s on one H200.", "r²SCAN transmission in our DFT code (353 atoms): 384 s on one H100.", "PBEsol transmission in our DFT code (353 atoms): 342 s on one H100.", "LAK transmission in our DFT code (353 atoms): 411 s on one H100.", "r²SCAN transmission in our DFT code (352 atoms): 348 s on one H200.", "PBEsol transmission in our DFT code (352 atoms): 301 s on one H200.", "LAK transmission in our DFT code (352 atoms): 393 s on one H200.", "r²SCAN relaxation of the boundary with its guests taken out again, in our DFT code (234 atoms): 24 s on one H100."]}